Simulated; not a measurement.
{"formula": "HfMn5Al7", "space_group": "Imm2", "property": "altermagnetism and spin splitting", "method": {"name": "r²SCAN", "program": "dft", "known_error": "Its classing of a given order agreed with a second analysis for all 137 antiferromagnets in our tests, so it is as sure as the calculated order and structure."}, "notes": ["The values leave out spin–orbit coupling.", "The remaining notes are on the crystal's structure and ground state.", "r²SCAN can give a metal moments that are too large, or that the real one lacks, and can choose the wrong order."], "caution": "The crystal's structure or ground state is in some doubt; see the notes after the results.", "values": {"is_altermagnet": false, "largest_spin_moment_within_a_sphere_μB": 2.69}, "structure": {"cell": {"a": 5.069, "b": 8.659, "c": 8.686}, "sites": [["Hf", "2a", 0, 0, 0], ["Mn", "2b", 0, 0.5, 0.2747], ["Mn", "8e", 0.2422, 0.2509, 0.7576], ["Al", "2a", 0, 0, 0.3424], ["Al", "2a", 0, 0, 0.6654], ["Al", "2b", 0, 0.5, 0.7279], ["Al", "4d", 0, 0.2982, 0.4973], ["Al", "4d", 0, 0.3417, 0.0181]], "relaxed_in": "r²SCAN", "starting_structure": "a calculated one from the Alexandria database"}, "ground_state": {"method": "r²SCAN", "program": "dft", "energy_above_hull_meV_per_atom": 88, "magnetic_order": "antiferromagnetic"}, "notes_on_the_results": {"notes": ["In the calculated order, spins are opposed in all of the Mn2–Mn2 pairs at 2.46 Å and in none of the Mn1–Mn2 pairs at 2.54 Å. An element's sites are numbered as they come in the structure. The real crystal's pattern can be another.", "It isn't an altermagnet, since a translation takes one spin's atoms to the other's, which makes the two spins' bands the same at every k-point. None of the orders that were searched is one.", "The remaining notes are on the crystal's structure and ground state.", "In its magnetic order, a distortion strains the crystal by up to 0.4% and shifts atoms by up to 0.02 Å, which is averaged out in the structure that is given."]}}